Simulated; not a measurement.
{"formula": "TlCuSe2", "space_group": "I-42d", "property": "relaxed structure and ground state", "method": {"name": "HSEsol", "program": "dft", "in_general": "The crystal is relaxed with density functional theory in a plane-wave PAW code, using HSEsol, a hybrid of PBEsol with a quarter of exact exchange at short range, with spin. DFT starts from a learned potential's guess (PET-MAD or PET-OMat) where that lies near the starting structure, and from the starting structure too where the guess goes far. A few collinear magnetic orders are tried wherever a moment survives, and the relaxation keeps the starting symmetry unless such an order lowers it. All this is at 0 K, for perfectly ordered crystals, without zero-point energy, spin–orbit coupling, a Hubbard U or long-range dispersion forces. Here r²SCAN relaxes each crystal first and searches its magnetic orders. HSEsol then relaxes it again on a coarser k-mesh, and its energy is corrected to the usual mesh by the change that r²SCAN shows between the two. In HSE06, where we tested it, that leaves an error of about 2 meV per atom in an insulator, and up to 20 in a metal. Where both functionals give a crystal no moments and a gap of over 0.15 eV, and r²SCAN shows that the coarser mesh displaces its structure, that is corrected in the same way.", "caveats": ["HSEsol keeps HSE06's screening length, which HSE06's authors chose partly by its agreement with 13 solids' measured band gaps."]}, "notes": ["HSEsol began from r²SCAN's result, and ran on a coarser k-mesh. Its energy is corrected to the usual mesh by the change that r²SCAN shows between the two, which in a metal leaves it uncertain by 5 to 20 meV per atom."], "values": {"volume_Å3_per_atom": 24.76, "density_g_per_cm3": 7.14, "formation_energy_eV_per_atom": -0.327, "band_gap_eV": 0.0, "magnetic_order": "none"}, "structure": {"cell": {"a": 5.805, "c": 11.753}, "sites": [["Tl", "4a", 0, 0, 0], ["Cu", "4b", 0, 0, 0.5], ["Se", "8d", 0.2875, 0.25, 0.125]], "relaxed_in": "HSEsol", "starting_structure": "a measured one from the Crystallography Open Database", "before_relaxation": {"space_group": "I-42d", "cell": {"a": 5.844, "c": 11.623}, "sites": [["Tl", "4a", 0, 0, 0], ["Cu", "4b", 0, 0, 0.5], ["Se", "8d", 0.27, 0.25, 0.125]]}}, "measured": ["Measured at an unlisted temperature: a = 5.844 Å and c = 11.623 Å (Hahn et al., Zeitschrift für anorganische und allgemeine Chemie 271, 153, 1953; COD 1542209). The relaxed volume is 0.2% smaller. In the measured cell, the relaxed fractional coordinates put every atom within 0.11 Å of its measured place."], "notes_on_the_results": {"notes": ["Relaxed TlCuSe₂: space group I-42d, 8 atoms in the primitive cell, 24.76 Å³ per atom, 7.14 g/cm³", "Neighbours: Tl has 4 Se at 2.66 Å [TlSe₄ tetrahedron]. Cu has 4 Se at 2.41 Å [CuSe₄ tetrahedron, angles 105 to 112°]. Se has 2 Cu at 2.41 Å (118° apart) and 2 Tl at 2.66 Å.", "DFT ends in this structure both from the starting structure and from a learned potential's guess.", "Formation energy: −0.327 eV per atom, from hcp Tl (space group P6_3/mmc), fcc Cu (space group Fm-3m) and trigonal Se (space group P3_121).", "Magnetism: no moments. No lower state with moments came from a search in r²SCAN, or from a start with high spins in HSEsol.", "r²SCAN had relaxed the crystal to 25.69 Å³ per atom.", "Band gap (HSEsol): none, or under 0.05 eV. The band edges aren't followed once the gap has closed, so how far the bands overlap or have crossed is unknown."]}, "run_times": {"this_calculation": ["r²SCAN single point, 8 runs (8 atoms): from 7 s (75 k-points) to 25 s (432 k-points) on 4 vCPUs, summing to 1.8 min.", "r²SCAN relaxation, 2 runs (8 atoms, 4 steps): 10 s (75 k-points) and 16 s (200 k-points) on 4 vCPUs (Intel Xeon).", "HSEsol single point, 4 runs (8 atoms, 75 k-points): from 83 s to 4.1 min (spin-polarised) on 16 vCPUs, summing to 8.7 min.", "PBEsol+U single point (8 atoms, 16 k-points, spin-polarised): 5 s on 4 vCPUs (AMD EPYC).", "HSEsol relaxation (8 atoms, 75 k-points, 5 steps): 4.1 min on 16 vCPUs (Intel Xeon).", "Together these used 3.6 vCPU-hours."]}}